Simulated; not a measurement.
{"formula": "MgAl2GeO6", "space_group": "C2/c", "property": "relaxed structure and formation energy", "method": {"name": "r²SCAN", "program": "dft", "known_error": "On oxides and halides in our tests, it missed measured formation enthalpies by 0.07 eV per atom and volumes by 1% on average. Its competing phases and elements may have used any of our builds. Put on one zero, their energies agreed within 0.13 meV per atom in nine of ten, but about one magnetic run in fifty ended in another state."}, "notes": ["A learned potential took the relaxation's first steps, and DFT finished it. No distortion of lower symmetry was looked for, except any that an order of spins or orbitals brings, so the crystal may be unstable against one.", "The hull is built from a list of measured and predicted phases of these elements, in the same method. Most of those were relaxed by a learned potential and then loosely by DFT, which in a few left the potential's cell as it was.", "A label such as O1 counts that element's sites, in the structure's order.", "The formation energy is relative to hcp Mg, fcc Al, diamond Ge and O₂ molecules.", "Our list of phases has no other structure of this formula, so none was compared.", "The gap in r²SCAN is typically 20 to 30% too narrow, by our tests."], "values": {"formation_energy_eV_per_atom": -2.715, "energy_above_hull_meV_per_atom": 116, "cohesive_energy_eV_per_atom": 5.7, "band_gap_eV": 3.55, "gap_is_direct": true, "least_direct_gap_eV": 3.55, "density_g_per_cm3": 3.67, "volume_Å3_per_atom": 11.16, "magnetic_order": "none", "dimensions_of_bonding": 3, "is_polar": false, "nearest_neighbours_Å": {"Ge–O": 1.74, "Al–O": 1.76, "Mg–O": 2.13}, "neighbours": {"Mg": "6 O (2 at 2.13, 2 at 2.23 and 2 at 2.25 Å)", "Al": "5 O at 1.76 to 1.99 Å [AlO₅ trigonal bipyramid]", "Ge": "4 O (2 at 1.74 and 2 at 1.78 Å) [GeO₄, with angles of 96, 101, 111 and 136°]", "O1": "1 Ge at 1.74 Å, 1 Al at 1.82 Å (Ge–O–Al 129°) and 1 Mg at 2.23 Å", "O2": "3 Al (2 at 1.76 and 1 at 1.99 Å, the nearest two 131° apart)", "O3": "1 Ge at 1.78 Å, 1 Al at 1.89 Å (Ge–O–Al 125°) and 2 Mg at 2.13 and 2.25 Å"}, "shortest_distances_of_other_pairs_Å": {"Al–Al": 2.77, "Mg–Ge": 2.9, "Al–Ge": 3.21, "Mg–Al": 3.43, "Mg–Mg": 3.44}, "lowest_mixture_of_other_formulas": [{"formula": "Al2GeO5", "space_group": "P-1", "share_of_atoms": 0.4, "formation_energy_eV_per_atom": -2.762, "structure_is_by_analogy": true}, {"formula": "MgAl2O4", "space_group": "Fd-3m", "share_of_atoms": 0.35, "formation_energy_eV_per_atom": -3.254, "structure_is_from": "the Materials Project"}, {"formula": "MgGeO3", "space_group": "C2/c", "share_of_atoms": 0.25, "formation_energy_eV_per_atom": -2.351, "structure_is_from": "the Materials Project"}], "energy_above_that_mixture_meV_per_atom": 116}, "structure": {"cell": {"a": 8.76, "b": 10.169, "c": 5.536, "beta": 115.11}, "sites": [["Mg", "4e", 0, 0.1004, 0.25], ["Al", "8f", 0.1333, 0.4214, 0.1778], ["Ge", "4e", 0, 0.8134, 0.25], ["O", "8f", 0.1064, 0.2509, 0.0707], ["O", "8f", 0.1165, 0.4382, 0.4812], ["O", "8f", 0.1288, 0.0755, 0.6719]], "relaxed_in": "r²SCAN", "before_relaxation": {"source": "a calculated one from the Alexandria database", "space_group": "C2/c", "cell": {"a": 8.859, "b": 10.306, "c": 5.602, "beta": 115.12}, "sites": [["Mg", "4e", 0, 0.0999, 0.25], ["Al", "8f", 0.1331, 0.4216, 0.1772], ["Ge", "4e", 0, 0.8127, 0.25], ["O", "8f", 0.1053, 0.2517, 0.0706], ["O", "8f", 0.117, 0.4396, 0.4798], ["O", "8f", 0.1286, 0.0761, 0.6713]]}}, "notes_on_the_results": {"notes": ["Through its 6 O, Mg shares edges with 2 Mg and 3 Ge, and corners with 6 Al. Through its 5 O, Al shares edges with 2 Al, and corners with 3 Mg, 2 Al (Al–O–Al 131°) and 2 Ge. Through its 4 O, Ge shares edges with 3 Mg, and corners with 4 Al.", "No moments survive from a start with parallel spins.", "The band gap is direct, at Γ."]}, "run_times": {"relaxation_and_ground_state": ["The learned potential PET-MAD, first guess at the structure, which DFT may not use (20 atoms): 9 s on 4 vCPUs (AMD EPYC).", "r²SCAN single point (20 atoms, 36 k-points, spin-polarised): 14 s on 4 vCPUs (AMD EPYC).", "r²SCAN single point (20 atoms, 175 k-points): 8 s on 16 vCPUs (AMD EPYC).", "r²SCAN relaxation (20 atoms, 36 k-points, 5 steps): 7 s on 16 vCPUs (AMD EPYC).", "r²SCAN single point with band energies (20 atoms, 36 k-points, bands at 108 k-points): 9 s on 16 vCPUs (AMD EPYC).", "r²SCAN single point with band energies (20 atoms, 36 k-points, bands at 5 k-points): 9 s on 4 vCPUs (AMD EPYC).", "Together these used 8.5 vCPU-minutes."]}}